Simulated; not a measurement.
{"material": "amorphous SiO₂/largely crystalline HfO₂ with an oxide layer of Ga, at 10.9×10¹⁴ cations/cm²", "family": "thinner and thicker dipole layers between amorphous silica and largely crystalline hafnia", "design": {"dopant": "Ga", "codopant": null, "share": 50, "cations": 12}, "added_cations_1e14_per_cm2": {"Ga": 10.88}, "method": "Learned potentials made this structure. NEP89 quenched the two films, and PET-MAD relaxed them, and then, with every mass set to 25 u, melted the middle of the stack at 5000 K, held it at 3200 K for 4.5 ps, cooled it to 1400 K in 9 ps and then to 100 K, and relaxed it. r²SCAN at 500 eV (PAW, Γ point, dipole correction) then relaxed it for up to 12 steps, towards 0.12 eV/Å. Atoms tagged 0 stayed where the potentials put them, and those tagged 2 moved as one body. The undoped stacks' and crystalline oxides' values were calculated beforehand in the DFT code, with the same PAW files. A threshold shift is the vacuum step of a blank, which is the same stack with a layer of HfO₂, less this stack's. The blank's layer has as many cations as this one. What HSE06 adds to the blank is taken from a blank with eight. No cell was tested for whether bonds still join the silica to the hafnia.", "check_against_measurements": "At this dose the method failed its check. With La, Al and Y, mean shifts from the blank were 0.37 V off, where predicting no shift gives 0.29, though the three came out in the measured order. From the stack with no layer, which wasn't the check's zero, they were 0.20 V off. The measured values were interpolated or scaled from other doses, and the other elements and quantities are unchecked at this one. No measured shift was compared for Ga.", "limits": "There is no silicon channel, gate metal or fixed charge, and the layer was put at the interface by hand. The potentials have no explicit long-range electrostatics. PET-MAD's energies favour large dipoles more than r²SCAN's do, so it probably exaggerates differences between layers. The slab's free faces can set its gap. The melt's height is fixed by an assumed volume for each oxide, which the added thickness mostly repeats.", "note": "This is one small glass. Its step scatters from glass to glass by 0.6 to 1.2 V, depending on the layer, so only the mean of many is a prediction. A state's shares are as the DFT code divides it among the atoms, and another division would give other shares.", "zero_of_the_shifts": "The blank only adds HfO₂ to HfO₂, which should shift nothing, yet its vacuum step lies 0.41 ± 0.05 V from that of the stack with no layer, for an unknown cause. So the zero of these shifts is unsure by about that much, and those from the blank were mostly more negative than the measured ones.", "threshold_shift_of_all_cells_V": {"mean": 0.132, "standard_error": 0.076, "cells": 128, "mean_from_the_stack_with_no_layer": 0.542}, "r2SCAN": {"vacuum_step_hafnia_less_silica_eV": -1.963, "slab_gap_eV": 3.984, "highest_filled_state_shares": {"O": 0.96, "Si": 0.0, "Hf": 0.02, "Ga": 0.02}, "lowest_empty_state_shares": {"O": 0.51, "Si": 0.01, "Hf": 0.29, "Ga": 0.2}, "threshold_shift_V": -0.124, "largest_force_left_eV_per_angstrom": 0.097, "dopants": {"Ga": {"effective_coordination_number": 4.25, "oxygen_bond_angstrom": 1.88, "share_of_its_oxygens_on_Si": 0.54, "share_of_its_oxygens_on_Hf": 0.49}}, "Si_O_Si_bridges": 38, "oxygens_on_one_Si": 20, "O_O_bonds": 0}, "structure_from_the_learned_potentials": {"cell_angstrom": [10.5, 10.5, 30.0], "elements": "O O Si O Si O O O O O Si Si O O O O O O O Si O O Si O O O O O Si O O O O Si O Si O Si O O Si O O O Si O O O Si O Si Si Si Si Si O O O O O O O O O Si Si Si Si O Si O Si O O O Hf O O O O O O O Hf Hf O O O O O Hf Hf O O O O O O Hf Hf O O Hf O Hf O O Hf Hf O Hf Hf O O Hf O Hf O O Hf O O O O O O Hf O Hf O O Hf O O O Hf O Hf Hf O O Hf Hf O O O Ga O Ga Ga Ga O O Ga O O O O Ga O O O Ga Ga Ga O Ga Ga O O O Ga O O", "tags": "111011001000011111000100110010101011101010011011010000000011000001111111212212121112222111212211112111111221122112221222212122221122111211222112111111111111111111111111111111", "positions_angstrom": [[0.646, 3.017, 12.456], [10.188, 4.031, 9.487], [1.158, 0.668, 9.377], [2.556, 7.418, 8.917], [4.366, 5.808, 14.063], [5.676, 10.16, 15.747], [2.048, 0.667, 8.09], [3.734, 3.728, 6.156], [1.298, 9.662, 9.988], [0.396, 8.59, 7.872], [4.088, 7.032, 8.567], [5.14, 9.681, 7.038], [4.251, 5.845, 7.479], [6.831, 5.854, 11.717], [5.808, 10.416, 12.96], [8.487, 3.969, 12.576], [0.323, 7.293, 10.201], [1.903, 6.91, 12.284], [7.866, 5.01, 7.767], [4.957, 4.532, 6.841], [5.914, 10.472, 8.239], [8.248, 10.443, 9.471], [1.022, 4.642, 8.73], [4.654, 8.32, 7.777], [9.053, 1.814, 11.03], [6.329, 9.196, 10.468], [7.579, 8.41, 8.068], [7.849, 2.363, 8.507], [1.761, 7.074, 13.91], [9.134, 9.117, 5.996], [3.481, 9.873, 14.17], [1.551, 3.405, 7.818], [7.28, 4.02, 10.175], [1.189, 8.236, 9.22], [8.194, 9.68, 12.333], [1.015, 6.18, 11.152], [4.381, 5.816, 12.436], [7.139, 3.821, 8.587], [1.831, 5.205, 10.066], [9.204, 5.132, 5.624], [1.614, 1.799, 12.067], [6.347, 9.361, 5.962], [3.873, 10.435, 6.364], [1.711, 1.711, 10.456], [6.634, 9.333, 12.072], [7.524, 7.031, 5.881], [5.91, 3.344, 12.319], [0.027, 3.57, 15.214], [2.306, 0.413, 6.506], [0.797, 0.39, 12.542], [7.704, 5.474, 6.219], [7.001, 9.549, 9.062], [0.225, 5.644, 6.012], [2.143, 3.384, 6.276], [7.676, 8.526, 6.443], [5.615, 3.677, 8.058], [6.231, 4.824, 5.812], [2.024, 1.841, 5.773], [4.886, 6.765, 9.996], [10.261, 1.201, 8.785], [0.423, 7.21, 5.556], [0.58, 5.734, 7.606], [1.295, 9.807, 5.841], [1.266, 4.502, 5.447], [0.193, 8.676, 6.281], [5.449, 6.665, 11.548], [7.083, 4.263, 11.76], [8.811, 1.429, 9.42], [10.351, 5.417, 11.986], [10.427, 1.907, 15.239], [3.098, 1.884, 12.634], [4.91, 0.01, 14.302], [9.104, 6.882, 22.718], [3.571, 3.018, 20.092], [7.354, 9.635, 24.491], [5.607, 8.346, 24.112], [5.34, 10.206, 18.803], [2.109, 4.363, 22.528], [2.37, 8.161, 19.255], [3.858, 1.952, 24.55], [8.982, 9.178, 15.857], [9.123, 0.312, 18.823], [9.763, 8.379, 18.494], [9.11, 3.104, 24.116], [0.356, 0.519, 23.017], [5.612, 4.354, 22.531], [0.36, 1.953, 24.545], [7.272, 8.386, 17.824], [0.416, 5.588, 20.926], [8.739, 2.811, 19.313], [9.105, 8.347, 24.11], [9.178, 9.4, 20.332], [3.852, 9.637, 24.486], [7.356, 7.195, 24.538], [3.788, 0.171, 20.872], [4.364, 2.172, 17.202], [3.816, 5.465, 20.912], [0.939, 5.791, 14.546], [7.356, 5.764, 23.012], [0.199, 1.808, 18.866], [7.595, 8.165, 20.537], [0.96, 3.387, 17.888], [3.836, 6.76, 18.699], [5.024, 1.654, 14.58], [1.97, 9.747, 20.423], [3.853, 7.197, 24.538], [3.856, 4.392, 24.484], [4.088, 1.317, 19.084], [1.225, 4.826, 16.546], [0.352, 9.638, 24.482], [3.854, 5.766, 23.012], [7.055, 6.691, 19.138], [7.236, 5.145, 20.787], [7.36, 1.95, 24.553], [3.857, 0.519, 23.024], [0.358, 4.393, 24.479], [2.066, 4.291, 20.43], [5.61, 9.605, 22.533], [2.107, 6.885, 22.714], [5.61, 3.101, 24.118], [2.109, 1.633, 22.73], [0.35, 8.34, 20.8], [5.606, 6.879, 22.721], [0.452, 3.082, 20.475], [2.104, 9.609, 22.528], [9.108, 4.358, 22.528], [2.109, 3.104, 24.114], [5.609, 1.63, 22.736], [8.985, 7.451, 16.758], [1.352, 1.184, 15.042], [9.107, 1.633, 22.732], [7.358, 0.516, 23.025], [0.278, 0.385, 20.814], [2.057, 0.75, 18.92], [7.351, 0.248, 20.78], [2.105, 8.349, 24.107], [7.262, 1.101, 17.349], [5.375, 4.158, 20.422], [0.355, 5.768, 23.006], [7.361, 4.391, 24.486], [9.1, 9.608, 22.531], [9.216, 4.374, 20.439], [0.502, 6.978, 19.295], [0.357, 7.197, 24.534], [5.44, 5.333, 18.805], [3.244, 6.863, 14.53], [5.956, 9.313, 20.522], [5.736, 6.077, 14.822], [1.694, 10.153, 14.115], [4.477, 2.844, 13.235], [5.953, 1.684, 16.245], [5.906, 2.355, 19.65], [6.245, 3.612, 16.076], [8.767, 0.067, 16.946], [9.096, 5.985, 19.283], [4.426, 7.766, 17.19], [8.721, 5.831, 14.985], [9.245, 1.379, 14.245], [4.405, 3.863, 16.304], [3.201, 5.054, 16.853], [2.043, 5.635, 18.946], [1.07, 8.462, 14.312], [7.1, 5.221, 15.644], [9.861, 4.915, 13.818], [9.888, 3.632, 11.241], [5.814, 7.971, 12.452], [9.308, 0.606, 12.582], [7.473, 1.441, 19.243], [0.269, 6.44, 17.166], [9.995, 1.469, 16.787], [3.938, 4.207, 14.423], [5.653, 9.077, 17.279], [7.544, 6.03, 17.234], [5.248, 7.692, 19.858]]}, "structure_after_r2SCAN": {"cell_angstrom": [10.5, 10.5, 30.0], "elements": "O O Si O Si O O O O O Si Si O O O O O O O Si O O Si O O O O O Si O O O O Si O Si O Si O O Si O O O Si O O O Si O Si Si Si Si Si O O O O O O O O O Si Si Si Si O Si O Si O O O Hf O O O O O O O Hf Hf O O O O O Hf Hf O O O O O O Hf Hf O O Hf O Hf O O Hf Hf O Hf Hf O O Hf O Hf O O Hf O O O O O O Hf O Hf O O Hf O O O Hf O Hf Hf O O Hf Hf O O O Ga O Ga Ga Ga O O Ga O O O O Ga O O O Ga Ga Ga O Ga Ga O O O Ga O O", "tags": "111011001000011111000100110010101011101010011011010000000011000001111111212212121112222111212211112111111221122112221222212122221122111211222112111111111111111111111111111111", "positions_angstrom": [[0.472, 3.099, 12.418], [10.157, 4.023, 9.43], [1.1, 0.64, 9.333], [2.556, 7.418, 8.917], [4.063, 5.906, 13.968], [5.21, 10.176, 15.484], [2.048, 0.667, 8.09], [3.734, 3.728, 6.156], [1.301, 9.662, 9.992], [0.396, 8.59, 7.872], [4.088, 7.032, 8.567], [5.14, 9.681, 7.038], [4.251, 5.845, 7.479], [6.707, 5.876, 11.765], [5.571, 10.485, 12.727], [8.323, 3.946, 12.57], [0.232, 7.308, 10.122], [1.646, 6.963, 12.275], [7.866, 5.01, 7.767], [4.957, 4.532, 6.841], [5.914, 10.472, 8.239], [8.205, 10.443, 9.553], [1.022, 4.642, 8.73], [4.654, 8.32, 7.777], [8.985, 1.856, 10.972], [6.281, 9.114, 10.416], [7.579, 8.41, 8.068], [7.849, 2.363, 8.507], [1.46, 7.135, 13.886], [9.134, 9.117, 5.996], [3.161, 9.926, 13.768], [1.551, 3.405, 7.818], [7.269, 4.066, 10.171], [1.189, 8.236, 9.22], [8.027, 9.72, 12.343], [0.843, 6.196, 11.114], [4.179, 5.918, 12.351], [7.139, 3.821, 8.587], [1.752, 5.222, 10.104], [9.204, 5.132, 5.624], [1.398, 1.866, 11.991], [6.347, 9.361, 5.962], [3.873, 10.435, 6.364], [1.506, 1.765, 10.389], [6.492, 9.357, 12.012], [7.524, 7.031, 5.881], [5.72, 3.411, 12.23], [-0.273, 3.605, 15.182], [2.306, 0.413, 6.506], [0.568, 0.461, 12.463], [7.704, 5.474, 6.219], [7.001, 9.549, 9.062], [0.225, 5.644, 6.012], [2.143, 3.384, 6.276], [7.676, 8.526, 6.443], [5.615, 3.677, 8.058], [6.231, 4.824, 5.812], [2.024, 1.841, 5.773], [4.882, 6.754, 9.971], [10.195, 1.095, 8.691], [0.423, 7.21, 5.556], [0.58, 5.734, 7.606], [1.295, 9.807, 5.841], [1.266, 4.502, 5.447], [0.193, 8.676, 6.281], [5.347, 6.706, 11.542], [6.949, 4.289, 11.737], [8.792, 1.409, 9.385], [10.118, 5.465, 11.89], [10.141, 1.946, 15.157], [2.892, 1.97, 12.504], [4.576, 0.068, 13.998], [8.453, 6.824, 22.408], [2.964, 2.96, 19.845], [6.704, 9.577, 24.181], [4.956, 8.288, 23.801], [4.791, 10.24, 18.481], [1.458, 4.304, 22.218], [1.751, 8.137, 19.0], [3.207, 1.894, 24.24], [8.472, 9.259, 15.615], [8.528, 0.301, 18.568], [9.095, 8.363, 18.24], [8.46, 3.045, 23.806], [-0.295, 0.46, 22.707], [4.961, 4.296, 22.221], [-0.291, 1.894, 24.234], [6.624, 8.275, 17.449], [-0.166, 5.545, 20.615], [8.14, 2.801, 19.034], [8.454, 8.289, 23.8], [8.532, 9.372, 20.04], [3.201, 9.578, 24.175], [6.705, 7.136, 24.228], [3.211, 0.092, 20.556], [3.853, 2.233, 16.945], [3.141, 5.423, 20.567], [0.64, 5.842, 14.505], [6.705, 5.705, 22.701], [-0.39, 1.755, 18.767], [6.938, 8.173, 20.223], [0.569, 3.416, 17.974], [3.225, 6.765, 18.378], [4.702, 1.698, 14.328], [1.367, 9.713, 20.127], [3.202, 7.138, 24.227], [3.205, 4.334, 24.173], [3.487, 1.312, 18.782], [0.785, 4.882, 16.54], [-0.299, 9.58, 24.172], [3.204, 5.707, 22.701], [6.474, 6.667, 18.835], [6.592, 5.106, 20.503], [6.709, 1.892, 24.242], [3.206, 0.46, 22.713], [-0.293, 4.335, 24.169], [1.398, 4.213, 20.025], [4.959, 9.547, 22.223], [1.456, 6.827, 22.403], [4.96, 3.042, 23.808], [1.458, 1.574, 22.419], [-0.286, 8.349, 20.536], [4.955, 6.821, 22.411], [-0.214, 3.032, 20.359], [1.453, 9.55, 22.217], [8.458, 4.299, 22.218], [1.458, 3.046, 23.804], [4.958, 1.571, 22.426], [8.432, 7.49, 16.446], [1.06, 1.198, 15.01], [8.456, 1.575, 22.422], [6.707, 0.457, 22.714], [-0.339, 0.372, 20.514], [1.474, 0.711, 18.661], [6.714, 0.24, 20.488], [1.454, 8.29, 23.797], [6.779, 1.162, 17.074], [4.734, 4.158, 20.112], [-0.296, 5.709, 22.696], [6.71, 4.333, 24.176], [8.449, 9.55, 22.221], [8.585, 4.349, 20.169], [-0.131, 6.992, 19.047], [-0.294, 7.139, 24.223], [4.856, 5.326, 18.478], [2.958, 6.954, 14.457], [5.297, 9.304, 20.205], [5.406, 6.153, 14.777], [1.4, 10.192, 14.024], [4.217, 2.995, 13.076], [5.45, 1.716, 16.019], [5.303, 2.358, 19.37], [5.835, 3.621, 15.896], [8.289, 0.168, 16.659], [8.486, 6.023, 19.135], [3.711, 7.893, 16.928], [8.346, 5.867, 14.776], [8.982, 1.439, 14.144], [4.029, 3.976, 16.172], [2.774, 5.129, 16.698], [1.405, 5.668, 18.592], [0.76, 8.517, 14.304], [6.763, 5.164, 15.447], [9.604, 4.957, 13.724], [9.731, 3.682, 11.165], [5.693, 8.007, 12.457], [9.119, 0.659, 12.498], [6.862, 1.434, 18.965], [-0.324, 6.468, 16.96], [9.597, 1.513, 16.664], [3.618, 4.307, 14.28], [5.054, 9.077, 16.966], [7.16, 5.929, 17.048], [4.627, 7.675, 19.54]]}, "run_times": ["melt and quench of 2 cells with the learned potential PET-MAD, 64 runs (174 atoms): 2,351 to 6,699 s each on 4 vCPUs (AMD EPYC, Intel Xeon).", "r²SCAN relaxation, 128 runs (174 atoms): 99 to 1,350 s each on 16 vCPUs (AMD EPYC, Intel Xeon).", "HSE06 single point, 4 runs (174 atoms): 418 to 975 s each on 16 vCPUs (AMD EPYC, Intel Xeon)."]}